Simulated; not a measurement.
{"material": "amorphous Hf₀.₉Zn₀.₁O₁.₃₈N₀.₃₅ on GaN", "family": "amorphous insulators on GaN and silicon carbide", "design": {"channel": "GaN", "host": "Hf", "guest": "Zn", "share": 0.1, "nitrogen": 0.2}, "what": "one periodic stack of amorphous Hf₀.₉Zn₀.₁O₁.₃₈N₀.₃₅ and GaN(0001), with two interfaces", "formula": "Ga120Hf36Zn4H18N136O61", "method": "Quenched from the melt with the learned potential PET-MAD, and partly relaxed in r²SCAN with the channel's inner planes held. The barriers use this stack's line-up, HSE06 edges for the channel, and dielectric-dependent PBE0 edges for the vibrating glass. The channel is two mirrored halves, whose backs are capped with hydrogen and face each other across a gap.", "check_against_measurements": {"summary": "Barriers for holes were compared with 18 photoemission values from three groups, mostly of simple oxides on GaN. A change of insulator within one group's values was 0.63 eV off, against 1.03 eV for predicting no change, but among the metal oxides alone it was hardly better than predicting no change. Barriers for electrons failed the same check (1.6 eV off, no better than no change), and oxynitrides, the interface's own dipole and the other properties are unchecked.", "properties": {"barrier for holes": {"bar": "missed, with an error in a change of 0.63 eV, where 0.5 was allowed and predicting no change gives 1.03", "least_change_taken_as_resolved": "0.65 eV"}}, "failed": {"barrier for electrons": "an error in a change of 1.63 eV, against a bar of 0.50 and 1.60 for predicting no change"}}, "known_limit": "Against 12 measured cases on GaN and SiC, ten of this method's conduction edges were within about 0.8 eV, as often high as low. MgO's was about 3 eV too low, and that of an oxide of Al and Ti 1.5 eV too high. So a change in the barrier for electrons between insulators was no better than predicting none.", "caveats": ["By our own rule, a cell is partly crystallised if its cations' strongest Bragg peak is over half a perfect crystal's. Glassy ones have 0.15 to 0.4 of it, and some lie between.", "The hybrid's gaps of these glasses can miss those of real films by about 2 eV either way. Silica's is 9.9 eV against a measured 8.9 (Afanas'ev and Stesmans, 2000), and MgO's barriers on GaN are 2.3 eV for holes and 0.1 for electrons, against a measured 1.2 and 2.8 (Supardan and colleagues, 2019)."], "against_photoemission": "This very pair wasn't compared. In the check's HfO₂ on GaN, the barrier for holes is 0.31 eV above the median of 2 series of measurements (whose values span 1.3 eV). Nitrogen moves the valence edge, and this design may miss by another amount.", "quench_ps": 13.8, "partly_crystallised": false, "strongest_bragg_peak_of_the_cations": 0.317, "barriers_ev": {"electrons": 1.209, "holes": 0.344}, "r2scan_gap_at_one_k_point_ev": 2.268, "largest_force_left_ev_angstrom": 0.049, "structure_from_learned_potential": {"lattice_angstrom": [[9.567, 5.524, 0.0], [-9.567, 5.524, 0.0], [0.0, 0.0, 44.591]], "sites_fractional": [["Ga", 0.0027, 0.5002, 0.6262], ["Ga", 0.1691, 0.8365, 0.6295], ["Ga", 0.997, 0.9965, 0.6314], ["Ga", 0.1662, 0.3329, 0.6274], ["Ga", 0.3331, 0.668, 0.6276], ["Ga", 0.3308, 0.167, 0.63], ["Ga", 0.4954, 0.4977, 0.6292], ["Ga", 0.6677, 0.8329, 0.627], ["Ga", 0.5008, 0.0034, 0.629], ["Ga", 0.6644, 0.3328, 0.6293], ["Ga", 0.832, 0.6601, 0.6317], ["Ga", 0.8348, 0.1667, 0.6268], ["N", 0.1678, 0.6699, 0.6139], ["N", 0.3341, 0.0037, 0.6148], ["N", 0.164, 0.1634, 0.6155], ["N", 0.3318, 0.5006, 0.6139], ["N", 0.5017, 0.8371, 0.6144], ["N", 0.4971, 0.332, 0.6153], ["N", 0.6669, 0.6624, 0.616], ["N", 0.8348, 0.9994, 0.6141], ["N", 0.6673, 0.1681, 0.6151], ["N", 0.8318, 0.4968, 0.6149], ["N", 0.9964, 0.8291, 0.6162], ["N", 0.0008, 0.3328, 0.6133], ["Ga", 0.1671, 0.6678, 0.5705], ["Ga", 0.3332, 0.0006, 0.571], ["Ga", 0.1661, 0.1654, 0.5713], ["Ga", 0.3334, 0.5002, 0.5705], ["Ga", 0.5003, 0.8342, 0.5707], ["Ga", 0.4992, 0.3328, 0.5712], ["Ga", 0.6672, 0.6655, 0.5714], ["Ga", 0.8343, 0.9999, 0.5706], ["Ga", 0.6665, 0.1669, 0.5709], ["Ga", 0.8327, 0.5, 0.571], ["Ga", 0.9991, 0.8325, 0.5719], ["Ga", 0.0004, 0.3333, 0.57], ["N", 0.0, 0.5, 0.5566], ["N", 0.1667, 0.8333, 0.5566], ["N", 0.0, 0.0, 0.5566], ["N", 0.1667, 0.3333, 0.5566], ["N", 0.3333, 0.6667, 0.5566], ["N", 0.3333, 0.1667, 0.5566], ["N", 0.5, 0.5, 0.5566], ["N", 0.6667, 0.8333, 0.5566], ["N", 0.5, 0.0, 0.5566], ["N", 0.6667, 0.3333, 0.5566], ["N", 0.8333, 0.6667, 0.5566], ["N", 0.8333, 0.1667, 0.5566], ["Ga", 0.0, 0.5, 0.5127], ["Ga", 0.1667, 0.8333, 0.5127], ["Ga", 0.0, 0.0, 0.5127], ["Ga", 0.1667, 0.3333, 0.5127], ["Ga", 0.3333, 0.6667, 0.5127], ["Ga", 0.3333, 0.1667, 0.5127], ["Ga", 0.5, 0.5, 0.5127], ["Ga", 0.6667, 0.8333, 0.5127], ["Ga", 0.5, 0.0, 0.5127], ["Ga", 0.6667, 0.3333, 0.5127], ["Ga", 0.8333, 0.6667, 0.5127], ["Ga", 0.8333, 0.1667, 0.5127], ["N", 0.1667, 0.6667, 0.4984], ["N", 0.3333, 1.0, 0.4984], ["N", 0.1667, 0.1667, 0.4984], ["N", 0.3333, 0.5, 0.4984], ["N", 0.5, 0.8333, 0.4984], ["N", 0.5, 0.3333, 0.4984], ["N", 0.6667, 0.6667, 0.4984], ["N", 0.8333, 1.0, 0.4984], ["N", 0.6667, 0.1667, 0.4984], ["N", 0.8333, 0.5, 0.4984], ["N", 0.0, 0.8333, 0.4984], ["N", 1.0, 0.3333, 0.4984], ["Ga", 0.1667, 0.6667, 0.4545], ["Ga", 0.3333, 1.0, 0.4545], ["Ga", 0.1667, 0.1667, 0.4545], ["Ga", 0.3333, 0.5, 0.4545], ["Ga", 0.5, 0.8333, 0.4545], ["Ga", 0.5, 0.3333, 0.4545], ["Ga", 0.6667, 0.6667, 0.4545], ["Ga", 0.8333, 1.0, 0.4545], ["Ga", 0.6667, 0.1667, 0.4545], ["Ga", 0.8333, 0.5, 0.4545], ["Ga", 0.0, 0.8333, 0.4545], ["Ga", 1.0, 0.3333, 0.4545], ["N", 0.0, 0.5, 0.4401], ["N", 0.1667, 0.8333, 0.4401], ["N", 0.0, 0.0, 0.4401], ["N", 0.1667, 0.3333, 0.4401], ["N", 0.3333, 0.6667, 0.4401], ["N", 0.3333, 0.1667, 0.4401], ["N", 0.5, 0.5, 0.4401], ["N", 0.6667, 0.8333, 0.4401], ["N", 0.5, 0.0, 0.4401], ["N", 0.6667, 0.3333, 0.4401], ["N", 0.8333, 0.6667, 0.4401], ["N", 0.8333, 0.1667, 0.4401], ["Ga", 0.0, 0.5, 0.3962], ["Ga", 0.1667, 0.8333, 0.3962], ["Ga", 0.0, 0.0, 0.3962], ["Ga", 0.1667, 0.3333, 0.3962], ["Ga", 0.3333, 0.6667, 0.3962], ["Ga", 0.3333, 0.1667, 0.3962], ["Ga", 0.5, 0.5, 0.3962], ["Ga", 0.6667, 0.8333, 0.3962], ["Ga", 0.5, 0.0, 0.3962], ["Ga", 0.6667, 0.3333, 0.3962], ["Ga", 0.8333, 0.6667, 0.3962], ["Ga", 0.8333, 0.1667, 0.3962], ["N", 0.1667, 0.6667, 0.3819], ["N", 0.3333, 1.0, 0.3819], ["N", 0.1667, 0.1667, 0.3819], ["N", 0.3333, 0.5, 0.3819], ["N", 0.5, 0.8333, 0.3819], ["N", 0.5, 0.3333, 0.3819], ["N", 0.6667, 0.6667, 0.3819], ["N", 0.8333, 1.0, 0.3819], ["N", 0.6667, 0.1667, 0.3819], ["N", 0.8333, 0.5, 0.3819], ["N", 0.0, 0.8333, 0.3819], ["N", 1.0, 0.3333, 0.3819], ["H", 0.3333, 1.0, 0.359], ["H", 0.1667, 0.1667, 0.359], ["H", 0.3333, 0.5, 0.359], ["H", 0.5, 0.8333, 0.359], ["H", 0.6667, 0.6667, 0.359], ["H", 0.6667, 0.1667, 0.359], ["H", 0.8333, 0.5, 0.359], ["H", 0.0, 0.8333, 0.359], ["H", 1.0, 0.3333, 0.359], ["Ga", 0.9961, 0.5019, 0.9952], ["Ga", 0.1705, 0.8345, 0.0009], ["Ga", 0.9954, 0.9993, 0.0007], ["Ga", 0.1691, 0.3354, 0.9989], ["Ga", 0.3298, 0.6645, 0.0013], ["Ga", 0.3315, 0.1673, 0.0028], ["Ga", 0.5023, 0.5034, 0.0028], ["Ga", 0.666, 0.8347, 0.0001], ["Ga", 0.4996, 0.9995, 0.9988], ["Ga", 0.661, 0.3306, 0.9994], ["Ga", 0.835, 0.6688, 0.0035], ["Ga", 0.8355, 0.1722, 0.9991], ["N", 0.1606, 0.6634, 0.0142], ["N", 0.3351, 0.0005, 0.0147], ["N", 0.1627, 0.1666, 0.0147], ["N", 0.3328, 0.499, 0.0154], ["N", 0.4997, 0.8341, 0.014], ["N", 0.4979, 0.3347, 0.0155], ["N", 0.669, 0.6714, 0.0156], ["N", 0.831, 0.0028, 0.0142], ["N", 0.6662, 0.1649, 0.0137], ["N", 0.831, 0.4978, 0.0138], ["N", 0.0043, 0.8374, 0.0147], ["N", 0.0022, 0.339, 0.0125], ["Ga", 0.1648, 0.6651, 0.0579], ["Ga", 0.334, 0.9996, 0.0585], ["Ga", 0.1659, 0.1672, 0.0584], ["Ga", 0.3327, 0.4994, 0.0587], ["Ga", 0.5003, 0.8339, 0.058], ["Ga", 0.5005, 0.3337, 0.0589], ["Ga", 0.6669, 0.6677, 0.0591], ["Ga", 0.8329, 0.0007, 0.0581], ["Ga", 0.6666, 0.166, 0.0577], ["Ga", 0.8337, 0.4987, 0.0578], ["Ga", 0.0014, 0.8346, 0.0586], ["Ga", 0.0006, 0.3349, 0.0571], ["N", 0.0, 0.5, 0.0726], ["N", 0.1667, 0.8333, 0.0726], ["N", 0.0, 0.0, 0.0726], ["N", 0.1667, 0.3333, 0.0726], ["N", 0.3333, 0.6667, 0.0726], ["N", 0.3333, 0.1667, 0.0726], ["N", 0.5, 0.5, 0.0726], ["N", 0.6667, 0.8333, 0.0726], ["N", 0.5, 0.0, 0.0726], ["N", 0.6667, 0.3333, 0.0726], ["N", 0.8333, 0.6667, 0.0726], ["N", 0.8333, 0.1667, 0.0726], ["Ga", 0.0, 0.5, 0.1165], ["Ga", 0.1667, 0.8333, 0.1165], ["Ga", 0.0, 0.0, 0.1165], ["Ga", 0.1667, 0.3333, 0.1165], ["Ga", 0.3333, 0.6667, 0.1165], ["Ga", 0.3333, 0.1667, 0.1165], ["Ga", 0.5, 0.5, 0.1165], ["Ga", 0.6667, 0.8333, 0.1165], ["Ga", 0.5, 0.0, 0.1165], ["Ga", 0.6667, 0.3333, 0.1165], ["Ga", 0.8333, 0.6667, 0.1165], ["Ga", 0.8333, 0.1667, 0.1165], ["N", 0.1667, 0.6667, 0.1308], ["N", 0.3333, 1.0, 0.1308], ["N", 0.1667, 0.1667, 0.1308], ["N", 0.3333, 0.5, 0.1308], ["N", 0.5, 0.8333, 0.1308], ["N", 0.5, 0.3333, 0.1308], ["N", 0.6667, 0.6667, 0.1308], ["N", 0.8333, 1.0, 0.1308], ["N", 0.6667, 0.1667, 0.1308], ["N", 0.8333, 0.5, 0.1308], ["N", 0.0, 0.8333, 0.1308], ["N", 1.0, 0.3333, 0.1308], ["Ga", 0.1667, 0.6667, 0.1747], ["Ga", 0.3333, 1.0, 0.1747], ["Ga", 0.1667, 0.1667, 0.1747], ["Ga", 0.3333, 0.5, 0.1747], ["Ga", 0.5, 0.8333, 0.1747], ["Ga", 0.5, 0.3333, 0.1747], ["Ga", 0.6667, 0.6667, 0.1747], ["Ga", 0.8333, 1.0, 0.1747], ["Ga", 0.6667, 0.1667, 0.1747], ["Ga", 0.8333, 0.5, 0.1747], ["Ga", 0.0, 0.8333, 0.1747], ["Ga", 1.0, 0.3333, 0.1747], ["N", 0.0, 0.5, 0.1891], ["N", 0.1667, 0.8333, 0.1891], ["N", 0.0, 0.0, 0.1891], ["N", 0.1667, 0.3333, 0.1891], ["N", 0.3333, 0.6667, 0.1891], ["N", 0.3333, 0.1667, 0.1891], ["N", 0.5, 0.5, 0.1891], ["N", 0.6667, 0.8333, 0.1891], ["N", 0.5, 0.0, 0.1891], ["N", 0.6667, 0.3333, 0.1891], ["N", 0.8333, 0.6667, 0.1891], ["N", 0.8333, 0.1667, 0.1891], ["Ga", 0.0, 0.5, 0.233], ["Ga", 0.1667, 0.8333, 0.233], ["Ga", 0.0, 0.0, 0.233], ["Ga", 0.1667, 0.3333, 0.233], ["Ga", 0.3333, 0.6667, 0.233], ["Ga", 0.3333, 0.1667, 0.233], ["Ga", 0.5, 0.5, 0.233], ["Ga", 0.6667, 0.8333, 0.233], ["Ga", 0.5, 0.0, 0.233], ["Ga", 0.6667, 0.3333, 0.233], ["Ga", 0.8333, 0.6667, 0.233], ["Ga", 0.8333, 0.1667, 0.233], ["N", 0.1667, 0.6667, 0.2473], ["N", 0.3333, 1.0, 0.2473], ["N", 0.1667, 0.1667, 0.2473], ["N", 0.3333, 0.5, 0.2473], ["N", 0.5, 0.8333, 0.2473], ["N", 0.5, 0.3333, 0.2473], ["N", 0.6667, 0.6667, 0.2473], ["N", 0.8333, 1.0, 0.2473], ["N", 0.6667, 0.1667, 0.2473], ["N", 0.8333, 0.5, 0.2473], ["N", 0.0, 0.8333, 0.2473], ["N", 1.0, 0.3333, 0.2473], ["H", 0.3333, 1.0, 0.2702], ["H", 0.1667, 0.1667, 0.2702], ["H", 0.3333, 0.5, 0.2702], ["H", 0.5, 0.8333, 0.2702], ["H", 0.6667, 0.6667, 0.2702], ["H", 0.6667, 0.1667, 0.2702], ["H", 0.8333, 0.5, 0.2702], ["H", 0.0, 0.8333, 0.2702], ["H", 1.0, 0.3333, 0.2702], ["Hf", 0.4609, 0.1518, 0.9333], ["Hf", 0.6078, 0.8667, 0.7548], ["O", 0.6937, 0.0389, 0.898], ["Hf", 0.1403, 0.9808, 0.6987], ["N", 0.2418, 0.1265, 0.7821], ["N", 0.9733, 0.5008, 0.9506], ["O", 0.3524, 0.6908, 0.6685], ["N", 0.1867, 0.3382, 0.9554], ["Zn", 0.5121, 0.6804, 0.6876], ["Zn", 0.5861, 0.857, 0.8798], ["O", 0.6446, 0.2569, 0.7279], ["O", 0.854, 0.1702, 0.6683], ["O", 0.7322, 0.581, 0.738], ["O", 0.424, 0.5543, 0.725], ["O", 0.681, 0.9255, 0.8024], ["O", 0.8076, 0.6755, 0.7958], ["Hf", 0.8121, 0.0168, 0.9304], ["O", 0.0171, 0.4981, 0.6676], ["O", 0.1772, 0.1632, 0.7224], ["N", 0.5129, 0.7347, 0.8437], ["Hf", 0.2349, 0.986, 0.878], ["O", 0.2754, 0.0989, 0.8407], ["O", 0.5219, 0.5377, 0.9613], ["Hf", 0.3563, 0.5267, 0.9367], ["Hf", 0.7683, 0.4032, 0.9272], ["O", 0.8739, 0.2396, 0.8381], ["O", 0.3087, 0.8236, 0.8481], ["O", 0.3805, 0.9776, 0.9032], ["O", 0.9643, 0.2499, 0.7807], ["N", 0.625, 0.3026, 0.9586], ["Hf", 0.3485, 0.2931, 0.8132], ["O", 0.9505, 0.5387, 0.8324], ["Hf", 0.8857, 0.7898, 0.873], ["O", 0.3228, 0.1726, 0.674], ["Zn", 0.3779, 0.0989, 0.7636], ["Hf", 0.8251, 0.9911, 0.6928], ["O", 0.048, 0.8886, 0.9067], ["N", 0.8007, 0.5922, 0.907], ["O", 0.6506, 0.0613, 0.762], ["N", 0.3365, 0.9913, 0.7261], ["O", 0.1337, 0.5795, 0.7805], ["Hf", 0.0016, 0.3398, 0.6932], ["O", 0.1811, 0.5248, 0.8421], ["O", 0.176, 0.8208, 0.9582], ["N", 0.3282, 0.6619, 0.9598], ["O", 0.6776, 0.3576, 0.8462], ["Hf", 0.6818, 0.7492, 0.8189], ["N", 0.067, 0.8272, 0.8507], ["Hf", 0.75, 0.4795, 0.81], ["O", 0.4772, 0.3449, 0.721], ["Hf", 0.7992, 0.2461, 0.7512], ["O", 0.2861, 0.155, 0.9048], ["O", 0.1621, 0.3356, 0.6694], ["O", 0.8347, 0.6131, 0.6737], ["O", 0.8468, 0.691, 0.9618], ["Hf", 0.7077, 0.2082, 0.8693], ["O", 0.0217, 0.8123, 0.725], ["O", 0.8994, 0.4246, 0.7192], ["Hf", 0.3553, 0.5551, 0.8659], ["Hf", 0.3358, 0.8079, 0.9315], ["Hf", 0.1213, 0.6743, 0.8574], ["O", 0.8528, 0.184, 0.9565], ["O", 0.5187, 0.5487, 0.9048], ["Hf", 0.1514, 0.1483, 0.9363], ["O", 0.6385, 0.323, 0.6712], ["O", 0.5803, 0.0499, 0.8433], ["N", 0.8703, 0.9123, 0.8392], ["N", 0.5453, 0.3827, 0.7928], ["N", 0.9878, 0.988, 0.6741], ["O", 0.9535, 0.9856, 0.7788], ["O", 0.4893, 0.0217, 0.6711], ["O", 0.1543, 0.3875, 0.7261], ["O", 0.4668, 0.4922, 0.6702], ["Hf", 0.3143, 0.3587, 0.6996], ["O", 0.6869, 0.8413, 0.9575], ["Hf", 0.6886, 0.6723, 0.9345], ["O", 0.1445, 0.7013, 0.9024], ["O", 0.8899, 0.1673, 0.7228], ["Hf", 0.5858, 0.4429, 0.8752], ["Hf", 0.4822, 0.1651, 0.6993], ["O", 0.0703, 0.8237, 0.7819], ["Hf", 0.3507, 0.8365, 0.6952], ["N", 0.1836, 0.8464, 0.672], ["Hf", 0.8825, 0.7874, 0.7566], ["Hf", 0.0277, 0.356, 0.9282], ["Hf", 0.0149, 0.4218, 0.811], ["Hf", 0.1241, 0.2028, 0.7635], ["O", 0.7658, 0.834, 0.9035], ["O", 0.7184, 0.6211, 0.8499], ["O", 0.0958, 0.1753, 0.8185], ["Hf", 0.7448, 0.4589, 0.7053], ["O", 0.604, 0.6888, 0.7747], ["O", 0.9832, 0.0068, 0.9587], ["N", 0.4095, 0.4138, 0.8523], ["O", 0.3112, 0.1497, 0.9614], ["O", 0.4047, 0.757, 0.7731], ["Zn", 0.0302, 0.6702, 0.6837], ["Hf", 0.8857, 0.0844, 0.8161], ["Hf", 0.2228, 0.8022, 0.7629], ["O", 0.9985, 0.1602, 0.9114], ["O", 0.7815, 0.8738, 0.7319], ["Hf", 0.2743, 0.552, 0.7548], ["O", 0.3614, 0.9472, 0.7911], ["N", 0.5953, 0.2773, 0.8986], ["Hf", 0.005, 0.7079, 0.9333], ["N", 0.3006, 0.4036, 0.7785], ["O", 0.2256, 0.6891, 0.7264], ["O", 0.4164, 0.717, 0.9031], ["O", 0.2069, 0.4585, 0.9024], ["O", 0.676, 0.8356, 0.6685], ["Hf", 0.4685, 0.8859, 0.8195], ["O", 0.4735, 0.9878, 0.9563], ["Hf", 0.0962, 0.9749, 0.8136], ["O", 0.5287, 0.8521, 0.7147], ["O", 0.8716, 0.3318, 0.8997], ["O", 0.8323, 0.3873, 0.7853], ["Hf", 0.5306, 0.4894, 0.7572]]}, "structure_after_r2scan": {"lattice_angstrom": [[9.567, 5.524, 0.0], [-9.567, 5.524, 0.0], [0.0, 0.0, 44.591]], "sites_fractional": [["Ga", 0.0031, 0.5, 0.6266], ["Ga", 0.1701, 0.8362, 0.6296], ["Ga", 0.9986, 0.9965, 0.6314], ["Ga", 0.1674, 0.3328, 0.6272], ["Ga", 0.3333, 0.6676, 0.628], ["Ga", 0.3319, 0.1672, 0.6301], ["Ga", 0.4965, 0.4982, 0.6295], ["Ga", 0.6681, 0.833, 0.6273], ["Ga", 0.5012, 0.0026, 0.6292], ["Ga", 0.6654, 0.3329, 0.629], ["Ga", 0.8338, 0.6604, 0.6319], ["Ga", 0.8354, 0.1666, 0.627], ["N", 0.1683, 0.6693, 0.6139], ["N", 0.3354, 0.004, 0.6148], ["N", 0.1654, 0.1636, 0.6153], ["N", 0.3329, 0.5009, 0.6139], ["N", 0.502, 0.8366, 0.6144], ["N", 0.4981, 0.3326, 0.6152], ["N", 0.6682, 0.6629, 0.6161], ["N", 0.8355, 0.9994, 0.6142], ["N", 0.6678, 0.1676, 0.615], ["N", 0.8327, 0.497, 0.6147], ["N", 0.9974, 0.829, 0.616], ["N", 0.0015, 0.3328, 0.6134], ["Ga", 0.1673, 0.6678, 0.5707], ["Ga", 0.3334, 0.0007, 0.5712], ["Ga", 0.1663, 0.1654, 0.5714], ["Ga", 0.3335, 0.5004, 0.5706], ["Ga", 0.5003, 0.8342, 0.5709], ["Ga", 0.4992, 0.3329, 0.5713], ["Ga", 0.6675, 0.6656, 0.5716], ["Ga", 0.8344, 0.9999, 0.5708], ["Ga", 0.6665, 0.1667, 0.571], ["Ga", 0.8329, 0.5001, 0.5711], ["Ga", 0.9992, 0.8324, 0.572], ["Ga", 0.0004, 0.3334, 0.5702], ["N", 0.0, 0.5, 0.5566], ["N", 0.1667, 0.8333, 0.5566], ["N", 0.0, 0.0, 0.5566], ["N", 0.1667, 0.3333, 0.5566], ["N", 0.3333, 0.6667, 0.5566], ["N", 0.3333, 0.1667, 0.5566], ["N", 0.5, 0.5, 0.5566], ["N", 0.6667, 0.8333, 0.5566], ["N", 0.5, 0.0, 0.5566], ["N", 0.6667, 0.3333, 0.5566], ["N", 0.8333, 0.6667, 0.5566], ["N", 0.8333, 0.1667, 0.5566], ["Ga", 0.0, 0.5, 0.5127], ["Ga", 0.1667, 0.8333, 0.5127], ["Ga", 0.0, 0.0, 0.5127], ["Ga", 0.1667, 0.3333, 0.5127], ["Ga", 0.3333, 0.6667, 0.5127], ["Ga", 0.3333, 0.1667, 0.5127], ["Ga", 0.5, 0.5, 0.5127], ["Ga", 0.6667, 0.8333, 0.5127], ["Ga", 0.5, 0.0, 0.5127], ["Ga", 0.6667, 0.3333, 0.5127], ["Ga", 0.8333, 0.6667, 0.5127], ["Ga", 0.8333, 0.1667, 0.5127], ["N", 0.1667, 0.6667, 0.4984], ["N", 0.3333, 1.0, 0.4984], ["N", 0.1667, 0.1667, 0.4984], ["N", 0.3333, 0.5, 0.4984], ["N", 0.5, 0.8333, 0.4984], ["N", 0.5, 0.3333, 0.4984], ["N", 0.6667, 0.6667, 0.4984], ["N", 0.8333, 1.0, 0.4984], ["N", 0.6667, 0.1667, 0.4984], ["N", 0.8333, 0.5, 0.4984], ["N", 0.0, 0.8333, 0.4984], ["N", 1.0, 0.3333, 0.4984], ["Ga", 0.1667, 0.6667, 0.4545], ["Ga", 0.3333, 1.0, 0.4545], ["Ga", 0.1667, 0.1667, 0.4545], ["Ga", 0.3333, 0.5, 0.4545], ["Ga", 0.5, 0.8333, 0.4545], ["Ga", 0.5, 0.3333, 0.4545], ["Ga", 0.6667, 0.6667, 0.4545], ["Ga", 0.8333, 1.0, 0.4545], ["Ga", 0.6667, 0.1667, 0.4545], ["Ga", 0.8333, 0.5, 0.4545], ["Ga", 0.0, 0.8333, 0.4545], ["Ga", 1.0, 0.3333, 0.4545], ["N", 0.0, 0.5, 0.4401], ["N", 0.1667, 0.8333, 0.4401], ["N", 0.0, 0.0, 0.4401], ["N", 0.1667, 0.3333, 0.4401], ["N", 0.3333, 0.6667, 0.4401], ["N", 0.3333, 0.1667, 0.4401], ["N", 0.5, 0.5, 0.4401], ["N", 0.6667, 0.8333, 0.4401], ["N", 0.5, 0.0, 0.4401], ["N", 0.6667, 0.3333, 0.4401], ["N", 0.8333, 0.6667, 0.4401], ["N", 0.8333, 0.1667, 0.4401], ["Ga", 0.0, 0.5, 0.3962], ["Ga", 0.1667, 0.8333, 0.3962], ["Ga", 0.0, 0.0, 0.3962], ["Ga", 0.1667, 0.3333, 0.3962], ["Ga", 0.3333, 0.6667, 0.3962], ["Ga", 0.3333, 0.1667, 0.3962], ["Ga", 0.5, 0.5, 0.3962], ["Ga", 0.6667, 0.8333, 0.3962], ["Ga", 0.5, 0.0, 0.3962], ["Ga", 0.6667, 0.3333, 0.3962], ["Ga", 0.8333, 0.6667, 0.3962], ["Ga", 0.8333, 0.1667, 0.3962], ["N", 0.1667, 0.6667, 0.3819], ["N", 0.3333, 1.0, 0.3819], ["N", 0.1667, 0.1667, 0.3819], ["N", 0.3333, 0.5, 0.3819], ["N", 0.5, 0.8333, 0.3819], ["N", 0.5, 0.3333, 0.3819], ["N", 0.6667, 0.6667, 0.3819], ["N", 0.8333, 1.0, 0.3819], ["N", 0.6667, 0.1667, 0.3819], ["N", 0.8333, 0.5, 0.3819], ["N", 0.0, 0.8333, 0.3819], ["N", 1.0, 0.3333, 0.3819], ["H", 0.3333, 1.0, 0.359], ["H", 0.1667, 0.1667, 0.359], ["H", 0.3333, 0.5, 0.359], ["H", 0.5, 0.8333, 0.359], ["H", 0.6667, 0.6667, 0.359], ["H", 0.6667, 0.1667, 0.359], ["H", 0.8333, 0.5, 0.359], ["H", 0.0, 0.8333, 0.359], ["H", 1.0, 0.3333, 0.359], ["Ga", 0.9963, 0.5009, 0.995], ["Ga", 0.1708, 0.8338, 0.0011], ["Ga", 0.9967, 0.9989, 0.0007], ["Ga", 0.17, 0.3343, 0.9986], ["Ga", 0.3299, 0.664, 0.0014], ["Ga", 0.3321, 0.1668, 0.0028], ["Ga", 0.5029, 0.5031, 0.0028], ["Ga", 0.6668, 0.8342, 0.9999], ["Ga", 0.4999, 0.999, 0.9991], ["Ga", 0.6611, 0.3297, 0.9992], ["Ga", 0.8355, 0.6686, 0.0034], ["Ga", 0.8357, 0.171, 0.999], ["N", 0.1608, 0.663, 0.0144], ["N", 0.3356, 0.0001, 0.0149], ["N", 0.1635, 0.166, 0.0148], ["N", 0.3334, 0.4984, 0.0154], ["N", 0.5006, 0.8337, 0.0141], ["N", 0.4983, 0.3343, 0.0155], ["N", 0.6697, 0.6712, 0.0156], ["N", 0.832, 0.0022, 0.0141], ["N", 0.6669, 0.1644, 0.0138], ["N", 0.8312, 0.4975, 0.0138], ["N", 0.0047, 0.8369, 0.0148], ["N", 0.0027, 0.338, 0.0125], ["Ga", 0.1646, 0.665, 0.0579], ["Ga", 0.334, 0.9996, 0.0585], ["Ga", 0.1659, 0.1672, 0.0583], ["Ga", 0.3326, 0.4992, 0.0586], ["Ga", 0.5004, 0.8339, 0.0579], ["Ga", 0.5004, 0.3337, 0.0588], ["Ga", 0.667, 0.6678, 0.059], ["Ga", 0.8329, 0.0007, 0.0579], ["Ga", 0.6668, 0.166, 0.0576], ["Ga", 0.8337, 0.4987, 0.0576], ["Ga", 0.0014, 0.8346, 0.0586], ["Ga", 0.0007, 0.3349, 0.0569], ["N", 0.0, 0.5, 0.0726], ["N", 0.1667, 0.8333, 0.0726], ["N", 0.0, 0.0, 0.0726], ["N", 0.1667, 0.3333, 0.0726], ["N", 0.3333, 0.6667, 0.0726], ["N", 0.3333, 0.1667, 0.0726], ["N", 0.5, 0.5, 0.0726], ["N", 0.6667, 0.8333, 0.0726], ["N", 0.5, 0.0, 0.0726], ["N", 0.6667, 0.3333, 0.0726], ["N", 0.8333, 0.6667, 0.0726], ["N", 0.8333, 0.1667, 0.0726], ["Ga", 0.0, 0.5, 0.1165], ["Ga", 0.1667, 0.8333, 0.1165], ["Ga", 0.0, 0.0, 0.1165], ["Ga", 0.1667, 0.3333, 0.1165], ["Ga", 0.3333, 0.6667, 0.1165], ["Ga", 0.3333, 0.1667, 0.1165], ["Ga", 0.5, 0.5, 0.1165], ["Ga", 0.6667, 0.8333, 0.1165], ["Ga", 0.5, 0.0, 0.1165], ["Ga", 0.6667, 0.3333, 0.1165], ["Ga", 0.8333, 0.6667, 0.1165], ["Ga", 0.8333, 0.1667, 0.1165], ["N", 0.1667, 0.6667, 0.1308], ["N", 0.3333, 1.0, 0.1308], ["N", 0.1667, 0.1667, 0.1308], ["N", 0.3333, 0.5, 0.1308], ["N", 0.5, 0.8333, 0.1308], ["N", 0.5, 0.3333, 0.1308], ["N", 0.6667, 0.6667, 0.1308], ["N", 0.8333, 1.0, 0.1308], ["N", 0.6667, 0.1667, 0.1308], ["N", 0.8333, 0.5, 0.1308], ["N", 0.0, 0.8333, 0.1308], ["N", 1.0, 0.3333, 0.1308], ["Ga", 0.1667, 0.6667, 0.1747], ["Ga", 0.3333, 1.0, 0.1747], ["Ga", 0.1667, 0.1667, 0.1747], ["Ga", 0.3333, 0.5, 0.1747], ["Ga", 0.5, 0.8333, 0.1747], ["Ga", 0.5, 0.3333, 0.1747], ["Ga", 0.6667, 0.6667, 0.1747], ["Ga", 0.8333, 1.0, 0.1747], ["Ga", 0.6667, 0.1667, 0.1747], ["Ga", 0.8333, 0.5, 0.1747], ["Ga", 0.0, 0.8333, 0.1747], ["Ga", 1.0, 0.3333, 0.1747], ["N", 0.0, 0.5, 0.1891], ["N", 0.1667, 0.8333, 0.1891], ["N", 0.0, 0.0, 0.1891], ["N", 0.1667, 0.3333, 0.1891], ["N", 0.3333, 0.6667, 0.1891], ["N", 0.3333, 0.1667, 0.1891], ["N", 0.5, 0.5, 0.1891], ["N", 0.6667, 0.8333, 0.1891], ["N", 0.5, 0.0, 0.1891], ["N", 0.6667, 0.3333, 0.1891], ["N", 0.8333, 0.6667, 0.1891], ["N", 0.8333, 0.1667, 0.1891], ["Ga", 0.0, 0.5, 0.233], ["Ga", 0.1667, 0.8333, 0.233], ["Ga", 0.0, 0.0, 0.233], ["Ga", 0.1667, 0.3333, 0.233], ["Ga", 0.3333, 0.6667, 0.233], ["Ga", 0.3333, 0.1667, 0.233], ["Ga", 0.5, 0.5, 0.233], ["Ga", 0.6667, 0.8333, 0.233], ["Ga", 0.5, 0.0, 0.233], ["Ga", 0.6667, 0.3333, 0.233], ["Ga", 0.8333, 0.6667, 0.233], ["Ga", 0.8333, 0.1667, 0.233], ["N", 0.1667, 0.6667, 0.2473], ["N", 0.3333, 1.0, 0.2473], ["N", 0.1667, 0.1667, 0.2473], ["N", 0.3333, 0.5, 0.2473], ["N", 0.5, 0.8333, 0.2473], ["N", 0.5, 0.3333, 0.2473], ["N", 0.6667, 0.6667, 0.2473], ["N", 0.8333, 1.0, 0.2473], ["N", 0.6667, 0.1667, 0.2473], ["N", 0.8333, 0.5, 0.2473], ["N", 0.0, 0.8333, 0.2473], ["N", 1.0, 0.3333, 0.2473], ["H", 0.3333, 1.0, 0.2702], ["H", 0.1667, 0.1667, 0.2702], ["H", 0.3333, 0.5, 0.2702], ["H", 0.5, 0.8333, 0.2702], ["H", 0.6667, 0.6667, 0.2702], ["H", 0.6667, 0.1667, 0.2702], ["H", 0.8333, 0.5, 0.2702], ["H", 0.0, 0.8333, 0.2702], ["H", 1.0, 0.3333, 0.2702], ["Hf", 0.4608, 0.1475, 0.9333], ["Hf", 0.6106, 0.8625, 0.7549], ["O", 0.696, 0.0355, 0.8981], ["Hf", 0.1428, 0.9789, 0.6991], ["N", 0.2408, 0.1197, 0.7826], ["N", 0.9737, 0.4968, 0.9508], ["O", 0.3526, 0.6906, 0.6687], ["N", 0.1886, 0.335, 0.9552], ["Zn", 0.5127, 0.6816, 0.6882], ["Zn", 0.5878, 0.85, 0.8803], ["O", 0.6518, 0.2558, 0.7269], ["O", 0.8564, 0.1707, 0.6683], ["O", 0.7374, 0.5738, 0.7379], ["O", 0.43, 0.5532, 0.7258], ["O", 0.6791, 0.9165, 0.8028], ["O", 0.8133, 0.6706, 0.7964], ["Hf", 0.8145, 0.0137, 0.9301], ["O", 0.0168, 0.497, 0.6678], ["O", 0.1808, 0.1618, 0.7226], ["N", 0.5136, 0.7274, 0.8441], ["Hf", 0.2388, 0.9783, 0.8776], ["O", 0.2739, 0.0915, 0.8409], ["O", 0.5224, 0.537, 0.9615], ["Hf", 0.3576, 0.5251, 0.9369], ["Hf", 0.771, 0.3997, 0.9275], ["O", 0.8753, 0.2339, 0.8382], ["O", 0.3094, 0.8177, 0.8489], ["O", 0.3861, 0.9744, 0.9032], ["O", 0.9663, 0.2456, 0.7808], ["N", 0.625, 0.3003, 0.9586], ["Hf", 0.3524, 0.2885, 0.8129], ["O", 0.9524, 0.5317, 0.8331], ["Hf", 0.8866, 0.7836, 0.8728], ["O", 0.326, 0.1753, 0.6735], ["Zn", 0.3681, 0.0832, 0.7629], ["Hf", 0.8294, 0.9914, 0.6928], ["O", 0.0493, 0.8861, 0.9068], ["N", 0.802, 0.5896, 0.9074], ["O", 0.6587, 0.0587, 0.7619], ["N", 0.3399, 0.9941, 0.7244], ["O", 0.1369, 0.575, 0.7816], ["Hf", 0.0065, 0.3395, 0.693], ["O", 0.1827, 0.5181, 0.8424], ["O", 0.1757, 0.8182, 0.9588], ["N", 0.3274, 0.6585, 0.9602], ["O", 0.6792, 0.3528, 0.8464], ["Hf", 0.6816, 0.7404, 0.819], ["N", 0.0682, 0.8196, 0.851], ["Hf", 0.7539, 0.4753, 0.8104], ["O", 0.4797, 0.3424, 0.7206], ["Hf", 0.8042, 0.2445, 0.7512], ["O", 0.2895, 0.1478, 0.9049], ["O", 0.1654, 0.335, 0.669], ["O", 0.838, 0.6137, 0.6735], ["O", 0.848, 0.6904, 0.9619], ["Hf", 0.7088, 0.2038, 0.8695], ["O", 0.0176, 0.8112, 0.7244], ["O", 0.9076, 0.4249, 0.7197], ["Hf", 0.3573, 0.5467, 0.8662], ["Hf", 0.3373, 0.8048, 0.9316], ["Hf", 0.1225, 0.6665, 0.8582], ["O", 0.8527, 0.1795, 0.9566], ["O", 0.5178, 0.5434, 0.9045], ["Hf", 0.1535, 0.1438, 0.9356], ["O", 0.6434, 0.324, 0.6705], ["O", 0.5819, 0.0453, 0.8432], ["N", 0.8712, 0.9043, 0.8388], ["N", 0.5498, 0.384, 0.7931], ["N", 0.9917, 0.9898, 0.6739], ["O", 0.9521, 0.9802, 0.7785], ["O", 0.4922, 0.0203, 0.671], ["O", 0.1605, 0.3875, 0.7254], ["O", 0.4687, 0.4941, 0.6703], ["Hf", 0.3169, 0.3563, 0.6993], ["O", 0.6894, 0.8396, 0.9577], ["Hf", 0.6892, 0.6688, 0.9341], ["O", 0.147, 0.7004, 0.903], ["O", 0.8984, 0.1684, 0.7228], ["Hf", 0.5867, 0.4362, 0.8753], ["Hf", 0.4864, 0.1662, 0.6988], ["O", 0.0681, 0.8175, 0.7814], ["Hf", 0.3514, 0.8368, 0.696], ["N", 0.1858, 0.8463, 0.6718], ["Hf", 0.8792, 0.7823, 0.7567], ["Hf", 0.0297, 0.3531, 0.928], ["Hf", 0.0149, 0.4123, 0.8122], ["Hf", 0.1246, 0.1975, 0.7637], ["O", 0.7675, 0.8308, 0.9035], ["O", 0.72, 0.6152, 0.8501], ["O", 0.0932, 0.1669, 0.8186], ["Hf", 0.7536, 0.4571, 0.7048], ["O", 0.6194, 0.6887, 0.7735], ["O", 0.9875, 0.0046, 0.9589], ["N", 0.4101, 0.406, 0.8526], ["O", 0.3124, 0.1487, 0.9616], ["O", 0.4103, 0.7466, 0.7741], ["Zn", 0.0336, 0.6714, 0.6852], ["Hf", 0.8843, 0.0764, 0.8159], ["Hf", 0.2148, 0.7805, 0.7658], ["O", 0.0008, 0.1572, 0.9115], ["O", 0.7832, 0.8729, 0.7313], ["Hf", 0.2788, 0.5457, 0.7551], ["O", 0.3569, 0.9332, 0.7914], ["N", 0.5981, 0.2723, 0.8988], ["Hf", 0.007, 0.7094, 0.9334], ["N", 0.3013, 0.3975, 0.7788], ["O", 0.2265, 0.6885, 0.7271], ["O", 0.4182, 0.7132, 0.9041], ["O", 0.2073, 0.4562, 0.9025], ["O", 0.677, 0.8382, 0.6686], ["Hf", 0.4703, 0.8788, 0.8201], ["O", 0.4726, 0.9848, 0.957], ["Hf", 0.0947, 0.9677, 0.8139], ["O", 0.5266, 0.8467, 0.7154], ["O", 0.8743, 0.3285, 0.8994], ["O", 0.8347, 0.3821, 0.7857], ["Hf", 0.5373, 0.4854, 0.7565]]}, "definitions": "The barrier for holes is the channel's valence edge less the insulator's, and that for electrons is the insulator's conduction edge less the channel's. By our own rule, the glass's valence edge passes over one filled level for every 20 anions, which in oxides usually puts it 0.2 to 0.7 eV under the highest, and with nitrogen can put it further. Its conduction edge passes over up to as many empty levels that are spread over fewer than ten atoms.", "run_times": ["r²SCAN and HSE06 on the channel's crystal (4 atoms): 11 s on 16 vCPUs (Intel Xeon).", "melt, quench and vibrations of the glass with PET-MAD, 6 runs (109 atoms): 1,835 to 1,954 s each on 4 vCPUs (AMD EPYC).", "r²SCAN relaxation of the glass in the DFT code, 6 runs (109 atoms): 480 to 856 s each on 16 vCPUs (Intel Xeon).", "levels of the glass in the DFT code, once with HSE06 and twice with dielectric-dependent PBE0, 6 runs (109 atoms): 718 to 1,868 s each on 16 vCPUs (Intel Xeon).", "melt and quench of the insulator on the channel with PET-MAD, 10 runs (285 atoms): 658 to 2,030 s each on 16 vCPUs (AMD EPYC, Intel Xeon).", "r²SCAN relaxation of the stack in the DFT code, 10 runs (375 atoms): 601 to 1,968 s each on 16 vCPUs (Intel Xeon)."]}